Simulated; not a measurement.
{"formula": "BaFe(AsO4)2", "space_group": "C2/m", "property": "Bader charges", "method": {"name": "r²SCAN+U (U = 2.5 eV on Fe), with Bader's analysis of the density", "program": "our DFT code", "known_error": "In our tests on over 100 crystals, our DFT code's and VASP's mean charges of an element differed by 0.01 e in the median, and by about 0.3 e at most, in perchlorates, where our DFT code's match a calculation with all the electrons."}, "notes": ["Sites are numbered by element in the order of the structure's list, and are given only where an element's atoms differ by 0.05 e or more.", "A Bader charge is not an oxidation state: in a salt it's usually smaller, and in an alloy it also counts how the atoms share the space.", "Our own script averages the atoms' charges, and gives any maximum of the density on a bond between two like atoms of a non-metal or metalloid to those atoms.", "The remaining notes are on the crystal's structure and ground state.", "In our tests on oxides, the gap in r²SCAN with a U missed measured ones by 0.5 eV on average, and was about as often too wide as too narrow.", "r²SCAN+U can choose the wrong magnetic order, or give one to a crystal that really has none."], "structure": {"cell": {"a": 7.966, "b": 5.458, "c": 7.868, "beta": 96.43}, "sites": [["Ba", "2a", 0, 0, 0], ["Fe", "2c", 0, 0, 0.5], ["As", "4i", 0.3781, 0, 0.7026], ["O", "4i", 0.2302, 0, 0.5268], ["O", "4i", 0.3148, 0, 0.8967], ["O", "8j", 0.0009, 0.247, 0.3134]], "relaxed_in": "r²SCAN+U (U = 2.5 eV on Fe)", "starting_structure": "a calculated one, made by putting other elements into a structure from the Materials Project or the Crystallography Open Database and relaxing it with the learned potential PET-OMat"}, "values": {"mean_charges_e": {"Ba": 1.71, "Fe": 2.07, "As": 2.82, "O": -1.18}, "charges_of_unlike_sites_e": {"O1": -1.07, "O2": -1.24, "O3": -1.2}, "mean_basin_volumes_Å3": {"Ba": 25.0, "Fe": 6.8, "As": 7.9, "O": 15.1}}, "ground_state": {"method": "r²SCAN+U", "program": "our DFT code", "energy_above_hull_meV_per_atom": 65, "magnetic_order": "antiferromagnetic"}, "run_times": {"this_property": ["Our DFT code, r²SCAN+U single point with Bader charges (24 atoms, 120 k-points, spin-polarised): 50 s on 16 vCPUs (AMD EPYC)."]}}